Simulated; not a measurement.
{"property": "core-level binding energies and their shifts (XPS)", "surface": "β-Si₃N₄(10-10) with 4.5 NH₂ and 4.5 NH per nm²", "species": "O (oxygen atom), after a reaction on the surface. It has become H2NO (with NH2 from the slab, bonded to the surface's Si). Within the slab 1 Si–N bond opened.", "structure_from": "r²SCAN+rVV10 in our DFT code relaxed it, after a search with a learned potential. That search was for the whole adsorbate and met this product on the way, so other products may lie lower, and the barrier to it wasn't calculated. In that functional it lies at -3.42 eV from the clean slab and the free adsorbate.", "series": ["Core levels of the products of the adsorption of single atoms on β-Si₃N₄(10-10) with 4.5 NH₂ and 4.5 NH per nm², changing the element", "Core levels of the products of the adsorption of OHx on β-Si₃N₄(10-10) with 4.5 NH₂ and 4.5 NH per nm², changing the number of H", "Core levels of the products of the adsorption of O on NHx-ended silicon nitride, changing its form and face"], "slab": "The slab was cut from the bulk crystal, with six planes of Si. Its lowest layers are held at the bulk's places, and their cut bonds are capped with H. Its top was annealed with the learned potential PET-MAD-S 1.6, and r²SCAN+rVV10 then chose among several forms. Here its cell has 36 Si, 54 N, 30 H and O in all, on 1.32 nm², which makes 0.76 of the added species per nm².", "definition": "A binding energy is the energy that takes one electron out of that atom's core shell, with the other electrons relaxed and the nuclei held, as in the main line of an X-ray photoelectron spectrum (XPS). It counts from the clean face's vacuum level, with the substrate's own lines held where they are on the clean face, as spectra are aligned in practice. A measured spectrum counts from the sample's Fermi level, and so lies several eV lower, so it's the distances between the lines here, the substrate's included, that compare with one. A shift is this line less the other, so that a positive one is a higher binding energy. Its initial-state part is the change in the depth of the shell's Kohn–Sham level without a hole, and its final-state part is the rest, which is negative where the hole is better screened. Satellites, multiplets and vibrations are left out.", "method": "Plane-wave PAW DFT in VASP 6.6.1, in r²SCAN, HSE06 and PBEsol, all on that one structure, with a cutoff of 450 eV, real-space projectors, Gaussian smearing of 0.05 eV, the Γ point, and the Coulomb kernel cut off across the vacuum. The PAW files are Si_GW, N_GW, H and O. Each energy is the difference of two self-consistent total energies, with and without the hole (ΔSCF). The hole is spherical and has no spin, and the rest of the core is frozen. The runs have no spin. The electron leaves the slab. Our own classical correction turns the thin slab, with a hole in every cell, into a thick solid with one hole. It treats the hole as a charge in a layered dielectric (after Komsa and Pasquarello, Phys. Rev. Lett. 110, 095505, 2013), whose permittivity is the slab's own answer to a field in r²SCAN. With a hole the bands' fillings are held, with few or no empty bands, so VASP's warnings of too few bands and of their order are expected. The energy is minimised until a step gains under 3 meV, or for at most 16 steps (twice, if those still gain over 30), in PBEsol from the ground state's orbitals, and then in each other functional from the last one's. That aims at the state which grows out of the ground state, though where the hole pulls an empty level down, electrons can drift into it. Charges are Bader's, from critic2, and count the hole's own. They're only a rough guide to a shift, since a hole makes its atom's basin swell, and the border between two atoms of one element moves easily. So a species' gain of Bader electrons overstates what the hole draws from the slab, most of all where its atom is bonded to the surface. A bond here is a distance within about 0.4 Å of the sum of two covalent radii.", "scale": "The calculation gives only differences, so each functional is made to match one measured line of each element, which no shift depends on: O 1s at 539.9 eV in H2O gas (as given by Ozaki et al., 2016); Si 2p3/2 at 107.1 eV in SiH4 gas (our estimate from the 107.3 eV that Ozaki et al., 2016 give for Si 2p, which we take for the doublet's centre); N 1s at 405.52 eV in NH3 gas (as given by Jana and Herbert, 2023).", "known_errors": "Our lab check was on OH, water and small molecules on oxides, half of them on TiO₂. r²SCAN missed 14 measured shifts between two lines of one element in one sample by 0.30 eV on average, or 11% of their mean size (HSE06 by 0.31 eV and PBEsol by 0.29 eV), and by 1.1 at most, and had the right sign in 14 of the 14 of 0.2 eV or more. It missed 4 distances between lines of unlike elements by 0.34 eV on average, or 0.16% (HSE06 by 0.26 eV and PBEsol by 0.53 eV), and by 0.5 at most. That met our own marks. It had no case like this one, with such a species on this sort of substrate, so these values' errors may be larger. On the molecules by which we chose the PAW files, r²SCAN's shifts differed on average from those of all-electron PySCF, whose whole core relaxes, by 0.03 eV for O (2%; 8 molecules; 0.05 eV in the final-state part alone), 0.18 eV for Si (7%; 6 molecules; 0.11 eV in the final-state part alone) and 0.04 eV for N (1%; 8 molecules; 0.02 eV in the final-state part alone). In tests on a few insulators and semiconductors, a line moved by 0.03 eV on average and 0.16 at most with the holes twice as far apart, at the same coverage (21 holes, in PBEsol); by 0.03 eV on average and 0.10 at most with a thicker slab (9 holes, in PBEsol); by 0.01 eV on average and 0.08 at most with a finer k-mesh (15 holes, in PBEsol); by 0.03 eV on average and 0.13 at most with a cutoff of 600 eV and exact projectors (9 holes, in r²SCAN). Between our thin slabs of one compound, the distance of the substrate's own lines from each other varies by up to about 0.4 eV (0.7 in SrTiO₃). No shift of a surface species from a free molecule was checked against measurements, and such a one also has the error of the face's vacuum level. The lines are for this coverage, and include the field of the species in the other cells. In three PBEsol tests outside metals, a quarter of the coverage moved a line by 0.14 to 0.37 eV, or 14 to 27% of the species' change to the vacuum level. A line also depends on its structure: bonds 0.02 Å shorter moved one molecule's Hf 4f by 0.22 eV.", "substrate": {"about": "Its own lines are of a hole on one atom near the clean slab's middle, which is only 4 Å under its outermost atoms, moved by their initial-state shifts to the mean of that element's atoms there.", "binding_energy_eV": {"Si 2p3/2": {"r²SCAN": 105.57, "HSE06": 105.59, "PBEsol": 105.45}, "N 1s": {"r²SCAN": 401.35, "HSE06": 401.4, "PBEsol": 401.47}}, "electronic_permittivity_in_the_slab's_middle_in_r²SCAN": 3.7, "change_of_the_vacuum_level_from_the_clean_face's_in_r²SCAN_eV": -0.03}, "lines": [{"line": "O 1s", "atom": "O1", "which_is": "O, bonded to N and Si of the surface", "atoms_like_it_with_itself": 1, "bond_lengths_ang": {"surface N": [1.46], "surface Si": [1.67]}, "hydrogen_bonds": ["accepted from N, 2.30 Å from the H", "accepted from N, 2.15 Å from the H"], "height_over_the_clean_face's_outermost_heavy_atom_ang": -0.1, "binding_energy_eV": {"r²SCAN": 536.87, "HSE06": 536.87, "PBEsol": 536.99}, "shifts": [{"from": "free H2O's O bonded to 2 H", "eV": {"r²SCAN": -3.03, "HSE06": -3.03, "PBEsol": -2.91}, "initial-state_part_in_r²SCAN_eV": 0.06, "final-state_part_in_r²SCAN_eV": -3.09}], "in_r²SCAN": {"bader_charge_without_and_with_the_hole_e": [-1.03, -0.59], "species'_gain_of_bader_electrons_with_the_hole": 0.55, "correction_for_the_hole's_images_already_included_eV": 2.25}}, {"line": "Si 2p3/2", "atom": "Si2", "which_is": "surface Si bonded to 3 N, and to O of the species", "atoms_like_it_with_itself": 1, "bond_lengths_ang": {"N": [1.71, 1.72, 1.72], "species O": [1.67]}, "height_over_the_clean_face's_outermost_heavy_atom_ang": -1.8, "binding_energy_eV": {"r²SCAN": 105.88, "HSE06": 105.92, "PBEsol": 105.75}, "shifts": [{"from": "the substrate's own line", "eV": {"r²SCAN": 0.31, "HSE06": 0.33, "PBEsol": 0.3}, "initial-state_part_in_r²SCAN_eV": 0.19, "final-state_part_in_r²SCAN_eV": 0.12}], "in_r²SCAN": {"bader_charge_without_and_with_the_hole_e": [3.11, 3.14], "correction_for_the_hole's_images_already_included_eV": 2.07}}, {"line": "N 1s", "atom": "N3", "which_is": "surface N bonded to 2 H, and to O of the species", "atoms_like_it_with_itself": 1, "bond_lengths_ang": {"H": [1.02, 1.02], "species O": [1.46]}, "hydrogen_bonds": ["donated to N, 2.24 Å from the H"], "height_over_the_clean_face's_outermost_heavy_atom_ang": 0.5, "doubt": "Its energy was slow to settle, probably as electrons drifted into a level that the hole pulls down. So every functional's value may include some or all of that transfer, and a measured line may be split, or lie higher. ", "binding_energy_eV": {"r²SCAN": 404.77, "HSE06": 404.88, "PBEsol": 404.71}, "shifts": [{"from": "the substrate's own line", "eV": {"r²SCAN": 3.42, "HSE06": 3.47, "PBEsol": 3.24}, "initial-state_part_in_r²SCAN_eV": 2.33, "final-state_part_in_r²SCAN_eV": 1.09}], "in_r²SCAN": {"bader_charge_without_and_with_the_hole_e": [-0.63, -0.79], "correction_for_the_hole's_images_already_included_eV": 2.31}}], "agreement_of_the_functionals": {"shifts_whose_sign_they_agree_on": 3, "shifts_whose_sign_they_disagree_on": 0, "their_mean_span": "0.13 eV, or 6% of the shifts' mean size"}, "clean_face's_top_atoms'_binding_energies_in_r²SCAN_eV": ["N bonded to 2 H and Si, 0.0 Å deep: 402.44", "Si bonded to 4 N, 1.7 Å deep: 105.68", "N bonded to H and 2 Si, 2.2 Å deep: 401.51", "N bonded to 3 Si, 2.4 Å deep: 401.51", "Si bonded to 4 N, 2.9 Å deep: 105.57", "Si bonded to 4 N, 3.2 Å deep: 105.54"], "structure": {"about": "In Å, with z along the outward normal. The atoms with lines are numbered, and the rest of the species and the slab's nearest atoms follow.", "cell_ang": [[11.558, 0.0, 0.0], [-1.572, 11.451, 0.0], [0.0, 0.0, 20.0]], "atoms": ["O1 0.00 0.00 0.00", "Si2 0.16 0.16 -1.66", "N3 0.82 1.05 0.62", "H 0.12 1.77 0.82", "H 1.07 0.63 1.51", "N -0.41 1.72 -2.10", "N -0.92 -1.03 -2.26", "N 1.78 -0.19 -2.10", "H -1.82 1.02 0.49", "H 1.30 -1.84 0.48", "N -2.01 1.96 0.16", "Si 2.33 -1.75 -1.60", "Si -2.02 2.07 -1.56", "N 2.24 -1.96 0.12", "Si 2.69 0.86 -3.13", "Si 0.50 2.77 -3.12", "Si -0.37 -2.60 -2.75", "Si -2.56 -0.68 -2.75", "H 1.68 3.42 -1.24", "H 2.85 -1.34 0.64", "N 1.57 1.79 -4.07", "N 1.26 -2.93 -2.27", "N -3.10 0.90 -2.28", "H 3.73 1.63 -1.18"]}, "run_times": ["the ground state of a slab in VASP, in PBEsol and then r²SCAN and then HSE06, with its answer to a field (121 atoms): 612 s on 16 vCPUs (Intel Xeon).", "a core hole of a slab in VASP, in PBEsol and then r²SCAN and then HSE06, 3 runs (121 atoms): 355 to 570 s each on 16 vCPUs (AMD EPYC)."]}